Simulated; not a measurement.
{"formula": "Pd2PtAl3", "space_group": "P4/mmm", "property": "orbital make-up of the electronic states", "method": {"name": "r²SCAN, with Löwdin's projections of the states", "program": "our DFT code", "known_error": "In our tests on 61 crystals, our DFT code and VASP agreed within 0.05 eV on a centre and 1 point on a share nine times in ten, but another choice of orbitals often changes a share by 10 to 60% of itself, and typically moves a centre by 0.1 eV, or by 0.3 for an early metal's d and 0.7 for a metal's p."}, "notes": ["Our DFT code projects the states on free atoms' orbitals, made orthogonal by Löwdin's method, and our own script averages over energy, so counts and shares are approximate.", "A shell's centre is the mean energy of the middle 80% of its filled states, over all its element's atoms, and its marks are the means around their 10% and 90% points. Its count includes its share of the bonds, so a formally empty shell has one too.", "Energies are from the Fermi level, and states are counted down to −12 eV, or −17 for Al 3p. A shell may have gaps between its marks, so its centre is a mean and needn't be a level. Weight in a distant band can pull a mark far out, and the centre too.", "Densities of states are of both spins, and are converged to about 5%, except beside narrow peaks and in dips. Those at the Fermi level are averaged over about 0.1 eV, so beside a steep edge they take in its tail.", "The rest of the states lies in shells that aren't named, such as most elements' outer s, or in no orbital, as between the atoms. Most metals' empty p shells aren't projected on, so their neighbours' counts and shares take in part of that weight.", "These states are calculated without spin–orbit coupling, which would split Pt 5d."], "structure": {"cell": {"a": 3.061, "c": 9.145}, "sites": [["Pd", "2g", 0, 0, 0.333], ["Pt", "1a", 0, 0, 0], ["Al", "1d", 0.5, 0.5, 0.5], ["Al", "2h", 0.5, 0.5, 0.1671]], "relaxed_in": "r²SCAN", "starting_structure": "a calculated one from the Alexandria database"}, "values": {"filled_shells": {"Pd 4d": {"electrons_per_atom": 9.4, "centre_eV": -4.13, "lower_mark_eV": -6.1, "upper_mark_eV": -2.3}, "Pt 5d": {"electrons_per_atom": 9.1, "centre_eV": -4.4, "lower_mark_eV": -6.7, "upper_mark_eV": -2.1}, "Al 3p": {"electrons_per_atom": 2.2, "centre_eV": -4.65, "lower_mark_eV": -8.5, "upper_mark_eV": -0.7}}, "states_at_the_fermi_level_per_eV_per_atom": 0.3, "mean_states_per_eV_per_atom_in_ranges_from_the_fermi_level": {"−1.5 to 0 eV": 0.39, "−0.3 to 0 eV": 0.32, "0 to 0.3 eV": 0.27, "0 to 1.5 eV": 0.23}, "shares_at_the_fermi_level_percent": {"Al 3p": 45, "Pd 4d": 21, "Pt 5d": 15, "the rest": 19}, "states_at_the_fermi_level_per_eV_per_atom_of_its_element": {"Pd 4d": 0.19, "Pt 5d": 0.27, "Al 3p": 0.27}}, "ground_state": {"method": "r²SCAN", "program": "our DFT code", "energy_above_hull_meV_per_atom": 71, "magnetic_order": "none"}, "notes_on_the_results": {"notes": ["Within 1.5 eV of the Fermi level the density of states, per eV and atom and averaged over about 0.1 eV, is highest (0.59) at −0.95 eV. It stays above half of that from −1.23 to +0.03 eV. Within 1.5 eV of the Fermi level it is lowest (0.17) at the upper end of that range."]}, "run_times": {"this_property": ["Our DFT code, r²SCAN single point with density of states (6 atoms, 576 k-points, 3,087-point k-mesh for the density of states): 11 s on 4 vCPUs (AMD EPYC)."]}}